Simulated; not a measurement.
{"formula": "Sr4AgZn3", "space_group": "Pmm2", "property": "optical response and colour of a metal", "method": {"name": "r²SCAN", "program": "dft", "known_error": "In our tests on 21 metals, its reflectance near 633 nm missed the measured one by 4 percentage points in the median, but by 19 to 28 in copper, TiN and AuAl₂, and in an earlier test by 38 in VN."}, "notes": ["The spectrum is that of independent particles, without local fields or spin–orbit coupling. The free electrons' damping isn't calculated, but taken as 0.1 eV. The transitions between bands are smeared by 0.1 eV, and their lifetimes, which would smooth peaks and dips, are left out.", "A reflectance is a flat surface's at normal incidence, and the colour is that of its mirror reflection in daylight. They and ε are means over polarisations. The film is free-standing and has that mean ε, and the sunlight is AM1.5G. The sphere is far smaller than the wavelength, and a value for a range is a mean over photon energy.", "The lowest plasmon is taken as the first energy at which ε₁ rises through zero with an ε₂ under 2, or under 5 if that zero is sharp. The strongest peak of energy loss can lie far higher. Over 8 eV ε₁ often grazes zero, so the plasmon can be many eV wide, and another zero could have counted. Its energy hasn't been tested against measurement."], "structure": {"cell": {"a": 4.643, "b": 4.581, "c": 11.859}, "sites": [["Sr", "1a", 0, 0, 0], ["Sr", "1b", 0, 0.5, 0.2838], ["Sr", "1c", 0.5, 0, 0.4982], ["Sr", "1d", 0.5, 0.5, 0.7858], ["Ag", "1a", 0, 0, 0.7018], ["Zn", "1b", 0, 0.5, 0.5823], ["Zn", "1c", 0.5, 0, 0.1959], ["Zn", "1d", 0.5, 0.5, 0.0873]], "relaxed_in": "r²SCAN", "starting_structure": "a calculated one from the Alexandria database"}, "values": {"unscreened_plasma_energy_of_free_electrons_eV": 3.76, "least_unscreened_plasma_energy_over_polarisations_eV": 2.57, "polarisation_of_plasmon_and_onset": "along b", "lowest_plasmon_eV": 9.25, "interband_onset_eV": null, "reflectance_percent": {"450 nm": 55, "550 nm": 67, "633 nm": 68, "650 nm": 70}, "permittivity_at_633_nm": {"ε1": -8.6, "ε2": 7.1}, "interband_ε2": {"0.5 eV": 68, "0.75 eV": 44, "1 eV": 28, "1.25 eV": 18, "1.5 eV": 12, "2 eV": 6.8, "3 eV": 3.8, "5 eV": 2.7}, "plasmonic_quality_−ε1/ε2_at_633_nm": 1.2, "colour_CIELAB": {"L*": 85, "a*": -3, "b*": 9, "C*": 10}, "sunlight_absorbed_by_an_opaque_piece_percent": 30, "daylight_through_a_10_nm_film_percent": 50, "width_of_hyperbolic_range_eV": 0.0, "absorption_of_a_small_sphere_in_water_um2_per_um3": {"400 to 700 nm": 47, "700 to 1350 nm": 5.3}, "mean_interband_ε2_from_800_to_2500_nm": 32}, "ground_state": {"method": "r²SCAN", "program": "dft", "energy_above_hull_meV_per_atom": 5, "magnetic_order": "none"}, "notes_on_the_results": {"notes": ["The free electrons' plasma energy is 3.76 eV (3.8 along a, 4.7 along b and 2.6 along c). The plasmon is given for light polarised along b, where the crystal conducts best. That polarisation's ε₁ first rises through zero at 4.18 eV, but with an ε₂ of 2.2 that is too damped to count as a plasmon. With such a loss a zero counts only if its width is under a fifth of its energy, and this one's width is 1.52 eV. The lowest zero that is sharp, or has little loss, is the plasmon at 9.25 eV. By axis, the lowest plasmons are: none under 8 eV (a zero at 3.88 eV is too damped) along a, none under 8 eV (a zero at 4.18 eV is too damped) along b and 5.08 eV (a zero at 0.55 eV is too damped) along c.", "Up to 8 eV, the mean ε₂ of the transitions between bands has a local peak of 2.9 at 5.6 eV. For light polarised along b, the ε₂ of the transitions between bands is already over 1 at 0.3 eV, the lowest energy that is looked at, so no onset is given. A clear window, in which it stays under 1 just above the plasmon, is looked for only where the plasmon lies under 5 eV.", "At 633 nm, by axis, ε is −5.3 + 6.1i along a, −11 + 5.5i along b and −9.0 + 9.6i along c. Depending on the polarisation, it reflects 59% along a, 79% along b and 66% along c, a contrast of 20 points.", "Between 0.5 and 5 eV, a small sphere of it in water absorbs with its most prominent peak at 3.74 eV, where its cross-section for each volume is 98 μm² per μm³ and ε is −3.1 + 2.8i for the polarisation that absorbs most. The sphere's plasmon needs ε₁ near −3.5 and a small ε₂.", "From 3.89 eV to 5.68 eV, ε₁ is negative for one polarisation and positive for another, and that is the widest of several such stretches. But to count as hyperbolic it has to be larger in size than ε₂ in both, and no such range is 0.05 eV wide. Within that stretch it comes nearest at 4.20 eV, where ε is 1.3 + 2.5i along a, 0.05 + 2.2i along b and −1.5 + 2.2i along c."]}, "run_times": {"this_property": ["r²SCAN single point with independent-particle optics (8 atoms, 240 k-points, 120-point k-mesh for the optics, 138 bands, k·p interpolation between the k-points): 2.0 min on 4 vCPUs (AMD EPYC)."]}}